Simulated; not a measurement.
{"fragment": "AlI3", "formula": "AlI3", "covered_by": "(MeCp)*, 5 in the cell, or 2.5 a nm²", "abbreviations": {"MeCp": "methylcyclopentadienyl, C6H7"}, "face": "Al₃Sc(111)", "about": "Part of a network of reactions for the thermal atomic layer deposition of Al3Sc on itself. The slab was cut from the crystal at rev-vdW-DF2's lattice (a = 4.094 Å), and is 7.3 Å thick, with its lowest 50% of atoms held and Al and Sc outermost. In rev-vdW-DF2 it had the lowest surface energy of 9 endings of 5 low-index faces that aren't polar, each in its smallest cell, at chemical potentials midway between those of the film's equilibria with its two neighbouring solids. In rev-vdW-DF2's tests of this slab with Cl, CO and an adatom, a finer k-mesh than the energies' moved an energy of adsorption by up to 0.03 eV (2.3%), a wider cell (where the site was the same) by 0.04 eV (2.8%), and more held layers by 0.11 eV (7.6%), where the percentages are of those energies' mean size.", "method": "Plane-wave PAW DFT in our DFT code. rev-vdW-DF2 made the structures and vibrations, from starts that learned potentials proposed, and r²SCAN+rVV10, optB88-vdW and RPBE are single points on those structures. optB88-vdW is close kin to rev-vdW-DF2, so their agreement shows little. RPBE has no dispersion, so it binds large fragments too weakly, to the slab and to each other. A star marks what is adsorbed. Energies are electronic, with no zero-point energy unless they say so. PET-MAD ran with D3 dispersion. The slab is Al84Sc28, with its lowest 56 atoms held, in a cell of 2.03 nm² by 25 Å, with a dipole correction. Its k-mesh is 2×2 shifted for structures and 2×2 shifted for energies, which are extrapolated from a Gaussian smearing of 0.2 eV. Each energy had a search for lower electronic states. rev-vdW-DF2's also tested for a magnet, and the other methods have spin only where it found one. In a bond or a structure the slab's atoms are marked (s) and the layer's (l), and z is from the slab's highest atom under the layer alone. Atoms count as bonded within 1.22 times the sum of their covalent radii plus 0.1 Å, and hollows of different stacking aren't told apart. Wavenumbers are with the slab held still, so by the reduced mass the stretch of a bond to one of its atoms is too low, by up to about half where that atom is much the lighter. The layer is held still too, so the stretch of a heavy atom's bond to one of its light atoms can be several times too low. The layer's copies are spectators, and whatever the equation names is added to them. Every structure has that same count, which stay whole on the slab but are arranged anew, and its energy is taken against the layer alone, as its own search arranged it, which needn't be the lowest way. What is added can squeeze the spectators into the rest of a small cell, which can cost more than on a wide face at this coverage. Only a metal atom that is added, bare or in a complex, may bond to spectators, and not if one of its ligands is their like. Any other bond to one counts as another species, and so as another step. Whether such a layer would form, or last at a process's temperature, isn't tested here.", "the_layer_alone_in_rev-vdW-DF2": {"copies_by_their_bonds": {"C to 1 Sc (×5)": 5}, "it_rebuilds_the_face": "It moves atoms of the slab by up to about 1.3 Å."}, "known_errors": ["Against 9 binding energies of H, O and small molecules on Ru, Rh and Ir, derived from measurements, the mean absolute error was 0.33 eV (29% of the mean size) in rev-vdW-DF2, 0.49 (43%) in r²SCAN+rVV10, 0.33 (29%) in optB88-vdW and 0.29 (25%) in RPBE. In rev-vdW-DF2, all of them were too strong. RPBE's error is mostly that of NH₃ and two alkanes, which it binds too weakly or not at all. In rev-vdW-DF2, 7 differences between them of over 0.2 eV (0.61 on average) were 25% off, and 100% had the right sign. So rev-vdW-DF2 missed our pass mark (0.2 eV and 25%, with differences under 50% off and 85% right in sign). Trends between faces are barely tested. No measured case had a halogen, a precursor or a large ligand, or was on Mo or a compound.", "In all 26 whole reactions that were checked against tabulated enthalpies (of metal halides, carbonyls and RuO₄), all four methods put the way from the gaseous precursor to the film too far uphill, by a mean 1.6 to 1.9 eV a molecule (47% to 57% of the mean size). Their spread doesn't show this error, and how it's shared among the steps is unknown.", "That check is of clean faces. Among spectators only two values were checked, water's binding among O on Ru and CO's barrier to burning among O on Rh (with 0.44 of a layer, against the measured 0.5), and the mean absolute error was 0.18 eV (20% of the mean size) in rev-vdW-DF2, 0.33 (37%) in r²SCAN+rVV10, 0.18 (21%) in optB88-vdW and 0.27 (30%) in RPBE. These are too few for a pass.", "A lower arrangement may exist. A fragment that is no step's reactant has seldom had such a start.", "Of 161 random states and tops on covered faces, a search twice as long from another seed found one lower by over 0.1 eV for 29 (18%), by 1.12 eV at most, and only a higher one for 25. It found one for 1 of the 2 that had none.", "In 14 random cases with no spin in the narrower cells, VASP's r²SCAN+rVV10 gave the saddles' heights over their two ends within 0.008 eV of this program's on average (1.0% of their mean size), and 0.04 eV at worst."], "search": "The learned potential PET-MAD relaxed 112 starts, and then 64 changes to the lowest. The starts brought the free molecule down onto the layer or into a hole in it, or took its poses from the clean face, so a lower form may lie behind a barrier. Some were set aside, as it broke up (14 starts); two spectators came within bonding distance (4 starts); a spectator broke up (3 starts); a spectator rose out of contact with the slab (2 starts); one of the slab's atoms left its site (1 start). Another learned potential relaxed the lowest again. DFT relaxed 5 of the proposed structures.", "reaction": "AlI3(g) → AlI3*", "its_energy_eV": {"covered": {"rev-vdW-DF2": -1.61, "r²SCAN+rVV10": -1.68, "optB88-vdW": -1.64, "RPBE": 0.43, "range": "2.11 eV, 157% of their mean size (0.07 eV without RPBE)", "signs": "differ, but only by RPBE's"}, "clean": {"rev-vdW-DF2": -2.52, "r²SCAN+rVV10": -2.53, "optB88-vdW": -2.54, "RPBE": -1.27}}, "rise_from_the_clean_face_eV": {"rev-vdW-DF2": 0.91, "r²SCAN+rVV10": 0.86, "optB88-vdW": 0.9, "RPBE": 1.7, "range": "0.84 eV, 77% of their mean size (0.05 eV without RPBE)", "signs": "agree"}, "entrance": "PET-MAD pressed the molecule through the layer onto the slab and lifted it off in several ways, and DFT relaxed only the highest point of the lowest one or two, with the height of its centre held and springs that keep its bonds from stretching far, which can raise it. A point whose layer then moved by over 0.8 Å is passed over, so the easiest way in may be lower. It lay 5.8 Å from the slab, and at -0.30 eV against the free molecule in rev-vdW-DF2. So no clear barrier over the gas was seen, but the potential may hide one further in. The layer moved by up to 0.5 Å in that relaxation, so a point further in may lie higher.", "in_rev-vdW-DF2": {"bonded": "Al to 2 Al and 1 Sc; I to 1 Sc; I to 1 Al and 1 Sc", "bonded_on_the_clean_face": "Al to 2 Al and 1 Sc; I to 1 Sc (×3)", "bonds_to_the_slab_Å": {"Al1–Al(s)": [2.72, 2.88], "Al1–Sc(s)": [2.98], "I2–Sc(s)": [2.97], "I3–Sc(s)": [2.94], "I3–Al(s)": [3.17]}, "own_bonds_Å": {"Al1–I2": 2.84, "Al1–I3": 2.98, "Al1–I4": 2.61}, "bader_charge_e": -1.13, "bader_charges_e": {"Al1": 0.8, "I2": -0.64, "I3": -0.61, "I4": -0.68}, "work_function_eV": {"the_layer_alone": 3.78, "with_it": 4.1}, "wavenumbers_cm-1": "34 38 51 56 60 71 83 91 95 152 176 312", "to_the_nearest_spectators_Å": ["I2–H(l) 2.79", "I4–H(l) 2.86", "I2–H(l) 2.93"], "structure_Å": "Al1 0.00 0.00 1.06; I2 2.79 0.23 1.55; I3 -2.16 2.04 1.30; I4 -0.29 -0.51 3.60; Sc(s) 1.89 -0.32 -1.22; Al(s) -0.17 1.61 -1.32; Al(s) -0.87 -1.43 -1.08; Sc(s) -2.45 3.37 -1.31; Al(s) -3.11 0.52 -1.32; H(l) 4.32 -2.04 1.01; H(l) -2.62 -0.77 1.96; H(l) 3.33 3.11 1.57"}, "notes": ["Some of the clean face's values are from a cell of another width."], "doubts": ["Some of these results are doubtful; see the notes after them."], "notes_on_the_results": {"doubts": ["AlI3*, with the layer, moves an atom of the slab by about 1.5 Å, so it doesn't simply lie on the face as that was cut.", "On PET-MAD 18 of 112 starts of AlI3* broke up, so it may split where it reaches the slab, as most of those starts put it in a ready hole in the layer. Its state is only the lowest that stayed whole."]}, "run_times": ["a search for a fragment's layers with the learned potential PET-MAD (229 atoms): 9,139 s on 16 vCPUs (AMD EPYC).", "anneals by molecular dynamics, and relaxations with a learned potential, and not DFT (177 atoms): 82 s on one shared H100.", "relaxations with a learned potential, and not DFT, 2 runs (177 to 181 atoms): 2 to 5 s each on one shared H100.", "rev-vdW-DF2 relaxation of a slab in our DFT code, 10 runs (177 to 181 atoms): 255 to 696 s each on 16 vCPUs (AMD EPYC).", "rev-vdW-DF2 single point on a slab in our DFT code, with a search for lower electronic states, 8 runs (177 to 181 atoms): 135 to 262 s each on 16 vCPUs (AMD EPYC, Intel Xeon).", "a search for a fragment's poses with the learned potential PET-MAD (116 atoms): 979 s on 16 vCPUs (AMD EPYC).", "a search for a fragment's poses among spectators with the learned potential PET-MAD (181 atoms): 3,760 s on 16 vCPUs (Intel Xeon).", "r²SCAN+rVV10 single point on a slab in our DFT code, with a search for lower electronic states, 4 runs (177 to 181 atoms): 127 to 634 s each on 16 vCPUs (AMD EPYC, Intel Xeon).", "optB88-vdW single point on a slab in our DFT code, with a search for lower electronic states, 4 runs (177 to 181 atoms): 42 to 234 s each on 16 vCPUs (AMD EPYC, Intel Xeon).", "RPBE single point on a slab in our DFT code, with a search for lower electronic states, 4 runs (177 to 181 atoms): 36 to 74 s each on 16 vCPUs (AMD EPYC, Intel Xeon).", "rev-vdW-DF2 force constants of an adsorbate by finite differences in our DFT code (181 atoms): 496 s on 16 vCPUs (AMD EPYC).", "rev-vdW-DF2 relaxation with a molecule's height held in our DFT code, with the learned potential PET-MAD choosing the steps, 2 runs (181 atoms): 176 to 327 s each on 16 vCPUs (AMD EPYC)."]}